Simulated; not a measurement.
{"formula": "LaSeF", "space_group": "P6_3/mmc", "property": "point defect", "of": {"defect": "Se on F's site"}, "method": {"name": "r²SCAN supercell at one k-point, searched from several starting structures in PBEsol, corrected for its size, and set against HSE06's band edges", "program": "VASP 6.6.1, with our DFT code for the band edges and the permittivity, and pydefect 0.10.1 for the correction", "known_error": "This sort of defect wasn't checked systematically, but donors' levels deeper than 0.1 eV were 0.4 eV from measured ones on average, and anion vacancies' 0.6 eV; formation energies were 0.5 eV off for Schottky and Frenkel pairs, nearly all in halides, and a like calculation of neutral oxygen vacancies was 0.8 eV off."}, "notes": ["Charges from +3 to −1 were calculated, in a supercell of 48 atoms whose images lie 11.0 Å apart. There, at one mean-value k-point, away from Γ, VASP relaxed 17 defect structures with PBEsol, and then, with r²SCAN, the best at each charge that the defect held. A relaxation stops, often at its first step in the second functional, once it is predicted to gain under 4 meV more in the first or 8 meV in the second, and that gain is counted. One that runs out of steps may have up to 50 meV left. The size correction (after Kumagai and Oba) uses a static permittivity of 18 to 21 by axis.", "The remaining notes are on the crystal's structure and ground state.", "The gap in r²SCAN is typically 20 to 30% too narrow, by our tests."], "caution": "Some of these results are doubtful; see the notes after them.", "values": {"host_band_gap_eV": 2.63, "stable_charges": [3, 2, 1, -1], "transition_levels": [{"charges": "+3/+2", "above_valence_band_eV": 0.5, "below_conduction_band_eV": 2.12}, {"charges": "+2/+1", "above_valence_band_eV": 0.6, "below_conduction_band_eV": 2.02}, {"charges": "+1/-1", "above_valence_band_eV": 1.47, "below_conduction_band_eV": 1.15}], "formation_energy_with_fermi_level_at_valence_band_top_eV": {"+3": -0.22, "+2": 0.28, "+1": 0.88, "0": 2.56, "-1": 3.83}, "formation_energy_with_fermi_level_in_mid_gap_eV": 2.19, "growth_for_these_energies": {"favours_the_defect": "most", "chemical_potentials_from_elements_at_0_K_eV": {"Se": -0.15, "F": -4.13}, "in_equilibrium_with": ["solid LaSe₂ from the Materials Project"]}, "opposite_growth": {"chemical_potentials_from_elements_at_0_K_eV": {"Se": -2.94, "F": -5.53}, "in_equilibrium_with": ["solid La₂SeF₄ (structure by analogy)", "solid LaSe from the Materials Project"], "adds_to_formation_energy_eV": 1.4}, "unpaired_electrons": {"+3": 0, "+2": 1, "+1": 0, "-1": 0}, "capture_of_a_carrier": {"charge_before": 0, "captures": "electron", "zero_phonon_line_eV": 1.36, "relaxation_energy_eV": 0.96, "mean_phonon_energy_meV": 22, "huang_rhys_factor": 43.6, "classical_barrier_to_nonradiative_capture_eV": 0.04, "emission_peak_if_radiative_eV": null, "emission_width_at_300_K_eV": null}}, "structure": {"cell": {"a": 4.223, "c": 8.247}, "sites": [["La", "2c", "1/3", "2/3", 0.25], ["Se", "2a", 0, 0, 0], ["F", "2d", "1/3", "2/3", 0.75]], "relaxed_in": "r²SCAN", "starting_structure": "a calculated one from the Materials Project"}, "ground_state": {"method": "r²SCAN", "program": "our DFT code", "energy_above_hull_meV_per_atom": 0, "magnetic_order": "none"}, "notes_on_the_results": {"notes": ["Aligned by the mean electrostatic potential, HSE06's valence-band top lies 0.30 eV below r²SCAN's, and its conduction-band bottom 0.17 eV above r²SCAN's, whose gap is 2.16 eV with the supercell's settings. Unless it is said below, a deep level stays put while those edges move, so its depth changes by that edge's shift.", "The level (+1/−1) takes more than one electron at once (negative U), and there the charge 0 lies 0.21 eV higher.", "At a charge of −1, it has 4 La at 2.78 to 3.07 Å and 3 Se at 3.13 Å, where F had 3 La at 2.44 Å and 3 Se at 3.19 Å, and lies 0.8 Å off the site. At a charge of +1, it has 1 Se at 2.30 Å, where F had 3 La at 2.44 Å (of which 3 La are now 2.90 to 3.79 Å away), and lies 1.8 Å off the site, and one Se atom has moved 0.7 Å away from the defect's site. At a charge of +2, with one unpaired electron and 70% of the atoms' spin on three Se, it has 2 Se at 2.37 to 2.73 Å, where F had 3 La at 2.44 Å (of which 3 La are now 2.96 to 3.51 Å away), and lies 1.7 Å off the site. At a charge of +3, it has 3 Se at 2.53 Å and 1 La at 2.91 Å, where F had 3 La at 2.44 Å (of which 3 La are now 3.25 to 3.28 Å away), and lies 1.7 Å off the site.", "At a charge of 0 the defect can capture an electron from the conduction-band bottom, which frees 1.36 eV. The atoms then move, by 6.6 amu^½ Å in mass-weighted distance, and give 0.96 eV to phonons, so the emission peaks at 0.40 eV. Of that relaxation, 0.20 eV is the correction for the cell's size, mostly for the ions' polarisation beyond it. The motion and its forces are only those within the cell. By the forces that set off that motion, the phonons' mean energy is 22 meV, and so the Huang–Rhys factor is 44. That makes the band 0.34 eV wide at half its height in the cold, and 0.54 eV at 300 K. The two states' parabolas cross 0.04 eV up, which is the classical barrier to capture without light. Any error in HSE06's gap passes into these energies. This capture is at the level (0/−1), 1.26 eV above the valence-band top and 1.36 eV below the conduction-band bottom. That isn't among the levels above, since the state at a charge of 0 misses being stable by 0.21 eV where it comes nearest. In that state, with one unpaired electron and 70% of the atoms' spin on two Se, it has 3 Se at 2.71 to 3.16 Å and 4 La at 2.82 to 3.05 Å, where F had 3 La at 2.44 Å and 2 Se at 3.19 Å, and lies 1.2 Å off the site. Stiff modes rule the phonons' mean energy, so the Huang–Rhys factor is a lower bound. By these energies so much of what the capture frees goes to phonons that it would hardly give light, so its peak and width are only for information. In our tests in GaN, this method's emission peaks were 0.15 to 0.9 eV too low.", "Much of the conduction-band bottom lies on La, whose 4f levels r²SCAN misplaces, so the defect's levels are less sure than usual.", "F₂ is taken as no richer than at 1000 K and 1 bar, and all else is at 0 K. With the Fermi level less than 0.07 eV above the valence-band top its energy is below zero, so it would form until it had pushed the Fermi level back.", "The charge +2 is stable by only 0.05 eV, which is within this method's error, so it may not be stable at all. Only the nearest neighbours are listed, so longer bonds may be left out. HSE06 often makes so wide a gap too narrow, by a few tenths of an eV or, in the widest, by over 2 eV, so levels may lie further from one edge or both than is given, and one just inside the true gap may be missed. The edges' error also passes into the formation energies of charged states, and of those with a shallow or localised carrier.", "The remaining notes are on the crystal's structure and ground state.", "Only estimates put some other structures of this formula higher, so one may still be lower. They rest partly on a stored DFT result in our DFT code's r²SCAN+D4, shifted by a fit to the scale of our DFT code's r²SCAN, and partly on structures that a learned potential relaxed, and DFT didn't."]}, "run_times": {"this_property": ["Our DFT code, r²SCAN single point (6 atoms, 108 k-points): 6 s on 4 vCPUs (AMD EPYC).", "Our DFT code, HSE06 single point (6 atoms, 108 k-points): 20 s on 16 vCPUs (AMD EPYC).", "Our DFT code, r²SCAN single point with band energies (6 atoms, 196 k-points, bands at 4 k-points): 6 s on 4 vCPUs (AMD EPYC).", "Our DFT code, r²SCAN DFPT Γ-point phonons, permittivity and Born charges with their ground state (6 atoms, 196 k-points, further k-points of its own for the field's response): 24 s on 16 vCPUs (AMD EPYC).", "pydefect, finite-size charge corrections, 20 runs: 2 to 3 s each on 4 vCPUs, summing to 43 s.", "Its runs, timed or not, include those on the perfect crystal, and any on an element, but not those behind its hull of competing phases."]}}